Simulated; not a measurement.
{"material": "amorphous SiO₂", "defect": "interstitial C", "method": "These results are calculated by density functional theory, in the hybrid HSE06 unless a key names another functional. The film is modelled by 6 periodic cells, with no surface, which were chosen from 12 for a low energy, a wide gap and few dangling bonds. First the learned potential PET-MAD-S 1.6 quenched them from the melt at about 80 K/ps, with springs to keep hot anions from pairing. r²SCAN then aged each by keeping whichever of over 100 local disturbances lowered it, and r²SCAN+rVV10 relaxed it to zero stress. Plain r²SCAN then relaxed its atoms once more. Each site is a random hollow of a cell. The film only relaxes about the defect, and isn't melted or annealed with it, so an impurity that was there during growth may be bonded otherwise. The search can move the defect by a bond or more, and to another place at each charge. Our plane-wave PAW DFT code relaxed each charge at fixed volume and spin, first in r²SCAN (500 eV) from distorted starts and from the neighbouring charges' structures, and then in HSE06 (450 eV) from the best of those, at the k-point (¼, ¼, ¼), with Γ too for the band edges. Spin–orbit coupling and zero-point motion are left out. Charged cells have Kumagai and Oba's correction, and vertical levels that of Gake et al., both in our own code, with the film's dielectric constants from perturbation theory in r²SCAN, at Γ in one to three of its cells.", "known_error": "In our tests, mostly on vacancies, H and main-group guests in oxides and nitrides, a site's thermodynamic level in HSE06 moved by 0.05 eV in VASP at the same structures (root mean square), by 0.2 in a cell four times as large, and by 0.2 with 60% more starts, which moved a mean of six sites by 0.1. Most hardly moved, and a few by 1 eV or more. Those starts moved HSE06's vertical levels by 0.4 eV, and formation energies in both HSE06 and r²SCAN by 0.2, apart from two sites in Si₃N₄. Where we compared them, HSE06's gaps of such cells lay from about 1.5 eV under measured ones (SiO₂ and AlN) to about 1 over (Nb₂O₅), so whether a level near an edge is in a real film's gap isn't settled.", "check_against_measurements": "In HSE06, eleven vertical levels in amorphous oxides were 0.9 eV from measured absorption, photoemission and detrapping energies (root mean square), which misses our bar of 0.6, though an absorption also has the attraction that these leave out. The error in a change was 1.2 eV, against 2.1 for predicting none. HSE06's thermodynamic levels in two silicate glasses failed against redox potentials in melts: under 80% of pairs were in order, and changes were worse than predicting none. A melt compensates each charge and these cells don't, and the errors follow the defect's charge, by about 1 eV for each unit.", "warnings": ["Some of these results are doubtful; see the notes after them."], "definitions": "A level is the Fermi level at which two relaxed charges are equal in energy, whatever barrier lies between them. A vertical level keeps the atoms of its first charge, and has no attraction between electron and hole. Each method's edges are its own highest filled and lowest empty levels of the same cell with nothing added. They can be tail states, and they and the film's own traps can lie on the miscoordinated atoms that a fast quench leaves. U is the level at which a charge gains an electron less that at which it loses one. It is given only at sites where every carrier is on or beside the defect, and the spin on the C changes in both steps with no bond between anions made or broken, so its mean needn't be the difference of the mean levels. A carrier counts as spread if under about half of it lies in a sphere of 15 atoms' volume. So small a cell can't hold a shallow, hydrogen-like state. A state with no unpaired electron is spin-restricted. Each method has its own state of each charge, which is the lowest that it found, except that one with a spread carrier has to be 0.7 eV lower to count, and one with a carrier trapped elsewhere 0.5 eV. Charges that weren't tried can be lower, as the film itself can trap further carriers. A bond is any contact within 0.45 Å of the covalent radii's sum that no third atom bridges at over 80°. Formation energies have the Fermi level at the method's own valence edge, and exchange atoms with graphite. They leave out what the glass itself gained, where undoing the defect shows a gain. If the C held all the change, its formal valence would be the charge. An atom's spin or share is that in its Voronoi cell.", "charges_tried": ["+2", "+1", "0", "−1", "−2"], "charges_left_out_as_too_large_for_the_cell": ["+4", "+3", "−3", "−4"], "site": "6 of 6", "place_angstrom": [9.13, 7.94, 1.54], "the_host_cells_atoms_by_number_of_bonds_in_r2scan": {"O": {"2": 72}, "Si": {"4": 36}}, "structure_before_relaxing_made_from_the_r2scan_host": {"lattice_angstrom": [[11.895, -0.315, -0.535], [-0.315, 11.763, -0.245], [-0.535, -0.245, 11.568]], "positions_angstrom": {"O1": [7.01, 2.31, 7.44], "O2": [3.79, 7.68, 5.48], "O3": [6.27, 6.72, 5.61], "O4": [5.13, 6.77, 0.76], "O5": [3.93, 9.84, 2.13], "O6": [6.2, 2.15, 0.77], "O7": [4.77, 0.91, 2.58], "O8": [8.99, 0.63, 6.83], "O9": [10.83, 5.07, 5.82], "O10": [11.4, 1.51, 8.77], "O11": [4.18, 3.23, 3.4], "O12": [0.66, 2.2, 5.0], "O13": [10.05, 10.08, 6.47], "O14": [0.04, 6.63, 8.41], "O15": [2.13, 10.5, 0.28], "O16": [8.41, 5.44, 6.81], "O17": [2.08, 1.24, 6.97], "O18": [3.14, 10.77, 6.29], "O19": [2.69, 3.73, 0.5], "O20": [10.22, 3.77, 8.01], "O21": [8.09, 3.7, -0.16], "O22": [11.34, 9.87, 0.41], "O23": [8.19, 1.07, -0.55], "O24": [7.39, 6.51, 1.95], "O25": [7.14, 1.1, 5.07], "O26": [2.71, 5.65, 10.67], "O27": [1.07, 5.8, 0.58], "O28": [11.13, 7.71, 5.82], "O29": [10.66, 0.18, 4.89], "O30": [2.34, 1.82, 2.39], "O31": [4.39, 5.68, 4.0], "O32": [10.57, 6.44, 10.13], "O33": [2.72, 7.92, 7.86], "O34": [10.15, 0.17, 10.63], "O35": [3.76, 1.35, 0.21], "O36": [8.92, 3.07, 5.81], "O37": [5.31, 3.92, 5.64], "O38": [3.78, 5.61, 7.1], "O39": [8.96, 4.37, 2.26], "O40": [5.44, 11.28, 0.52], "O41": [9.53, -0.34, 1.28], "O42": [0.64, 4.11, 9.96], "O43": [2.88, 8.02, 0.55], "O44": [6.59, 4.36, 3.34], "O45": [10.07, 8.13, 8.19], "O46": [5.7, 10.63, 5.77], "O47": [10.46, 4.79, 0.2], "O48": [4.04, 7.93, 10.1], "O49": [5.84, 2.22, 9.77], "O50": [2.49, 10.02, 9.41], "O51": [0.55, 3.34, 7.46], "O52": [8.44, 6.0, 4.28], "O53": [2.68, 3.6, 5.96], "O54": [6.37, 9.0, 1.28], "O55": [4.45, 3.1, 7.88], "O56": [3.46, 1.0, 4.77], "O57": [0.42, 8.62, 10.13], "O58": [10.0, 2.28, 0.91], "O59": [5.52, 7.82, 3.32], "O60": [1.1, 1.72, 0.12], "O61": [11.25, 7.17, 1.14], "O62": [8.12, 10.59, 4.76], "O63": [6.15, 10.86, 3.13], "O64": [8.51, 7.96, 6.07], "O65": [1.36, 9.08, 2.39], "O66": [5.13, 0.51, 7.88], "O67": [4.7, 9.65, 8.07], "O68": [0.16, 11.23, 9.79], "O69": [-0.16, 0.5, 3.05], "O70": [0.94, 11.39, 4.85], "O71": [10.65, 9.41, 2.6], "O72": [1.41, 6.48, 6.14], "Si73": [6.69, 2.12, 11.11], "Si74": [2.58, 0.16, 5.86], "Si75": [11.22, 7.31, 8.96], "Si76": [-0.22, 8.99, 2.05], "Si77": [2.59, 9.38, 1.37], "Si78": [11.45, 6.03, 0.0], "Si79": [4.05, 4.07, 6.67], "Si80": [5.48, 10.26, 1.8], "Si81": [9.93, 8.48, 6.62], "Si82": [5.12, 0.99, 1.01], "Si83": [1.14, 10.05, 10.3], "Si84": [6.65, 11.24, 4.6], "Si85": [9.39, 3.79, 0.82], "Si86": [8.01, 1.81, 6.27], "Si87": [10.57, 10.74, 1.59], "Si88": [7.88, 6.53, 5.71], "Si89": [9.61, 0.86, 0.18], "Si90": [4.62, 10.83, 6.95], "Si91": [1.51, 4.69, 11.2], "Si92": [9.32, 11.23, 5.64], "Si93": [5.01, 7.03, 4.63], "Si94": [6.11, 7.49, 1.82], "Si95": [2.91, 6.91, 6.63], "Si96": [7.85, 5.31, 2.94], "Si97": [2.47, 2.16, 0.8], "Si98": [-0.25, 3.35, 8.85], "Si99": [0.13, 0.71, 4.62], "Si100": [1.46, 2.62, 6.36], "Si101": [9.59, 4.33, 6.61], "Si102": [5.17, 4.27, 4.07], "Si103": [5.61, 2.02, 8.21], "Si104": [-0.3, 0.79, 10.53], "Si105": [3.52, 8.88, 8.88], "Si106": [3.64, 1.73, 3.36], "Si107": [3.45, 6.96, 11.27], "Si108": [-0.07, 6.61, 6.78], "C109": [9.13, 7.94, 1.54]}}, "gap_in_hse06_ev": 7.48, "gap_in_r2scan_ev": 6.37, "levels": [{"charges": "+2/+1", "above_valence_edge_in_hse06_ev": 2.75, "below_conduction_edge_in_hse06_ev": 4.74, "above_valence_edge_in_r2scan_ev": 1.81}, {"charges": "+1/0", "above_valence_edge_in_hse06_ev": 2.67, "below_conduction_edge_in_hse06_ev": 4.81, "above_valence_edge_in_r2scan_ev": 1.88}, {"charges": "0/−1", "above_valence_edge_in_hse06_ev": 5.84, "below_conduction_edge_in_hse06_ev": 1.65, "above_valence_edge_in_r2scan_ev": 4.87}, {"charges": "−1/−2", "above_valence_edge_in_hse06_ev": 6.97, "below_conduction_edge_in_hse06_ev": 0.51, "above_valence_edge_in_r2scan_ev": 6.09}, {"charges": "+2/0", "above_valence_edge_in_hse06_ev": 2.71, "below_conduction_edge_in_hse06_ev": 4.77, "above_valence_edge_in_r2scan_ev": 1.85}], "vertical_levels": [{"from_charge": "+2", "to_charge": "+1", "above_valence_edge_in_hse06_ev": 4.76, "below_conduction_edge_in_hse06_ev": 2.73}, {"from_charge": "+1", "to_charge": "+2", "above_valence_edge_in_hse06_ev": -1.25, "below_conduction_edge_in_hse06_ev": 8.73, "notes_on_hse06": ["Here it lies within the valence band."]}, {"from_charge": "+1", "to_charge": "0", "above_valence_edge_in_hse06_ev": 5.04, "below_conduction_edge_in_hse06_ev": 2.44}, {"from_charge": "0", "to_charge": "+1", "above_valence_edge_in_hse06_ev": 1.4, "below_conduction_edge_in_hse06_ev": 6.09}, {"from_charge": "0", "to_charge": "−1", "above_valence_edge_in_hse06_ev": 7.47, "below_conduction_edge_in_hse06_ev": 0.01}, {"from_charge": "−1", "to_charge": "0", "above_valence_edge_in_hse06_ev": 3.62, "below_conduction_edge_in_hse06_ev": 3.87}, {"from_charge": "−1", "to_charge": "−2", "above_valence_edge_in_hse06_ev": 8.52, "below_conduction_edge_in_hse06_ev": -1.04, "notes_on_hse06": ["Here it lies within the conduction band."]}, {"from_charge": "−2", "to_charge": "−1", "above_valence_edge_in_hse06_ev": 5.4, "below_conduction_edge_in_hse06_ev": 2.08}], "u_by_charge_in_hse06_ev": {"+1": -0.07, "0": 3.16, "−1": 1.13}, "states_in_hse06": [{"charge": "+2", "unpaired_electrons": 0, "carriers": "on or beside the defect", "lowest_of_the_charges_tried_at_fermi_levels": "below 2.71 eV", "formation_energy_in_r2scan_ev": 0.05, "correction_included_in_hse06_ev": 1.6, "bonds_of_the_added_C": "O at 1.11, Si at 1.98 Å", "unpaired_electrons_tried_in_either_method": [0, 2], "starts": {"HSE06": 1, "r²SCAN": 21}, "largest_force_ev_per_angstrom": 0.044, "relaxed_positions_of_atoms_that_moved_over_0.15_angstrom": {"O5": [4.02, 10.14, 1.83], "O6": [6.9, 2.19, 0.7], "O7": [5.22, 1.35, 2.56], "O10": [11.07, 1.57, 9.17], "O11": [3.82, 3.31, 3.46], "O15": [1.91, 10.55, 0.19], "O17": [2.27, 1.16, 6.81], "O18": [3.28, 10.74, 6.13], "O19": [2.97, 3.71, 0.26], "O21": [8.34, 3.96, -0.43], "O22": [11.07, 9.77, 0.82], "O23": [8.72, 1.4, -0.99], "O24": [7.25, 6.5, 2.01], "O26": [2.62, 5.79, 10.61], "O27": [1.07, 5.48, 0.54], "O29": [10.72, -0.07, 4.75], "O30": [2.67, 1.61, 1.98], "O31": [4.19, 5.75, 4.05], "O34": [10.77, 0.24, 11.37], "O35": [4.43, 1.51, 0.07], "O37": [5.07, 3.91, 5.64], "O39": [8.64, 4.27, 2.25], "O40": [5.93, 11.44, 0.64], "O41": [9.56, 0.0, 1.27], "O42": [0.73, 4.02, 9.82], "O44": [6.31, 4.37, 3.35], "O46": [5.86, 10.65, 5.92], "O47": [10.41, 5.18, 0.64], "O48": [3.94, 8.08, 10.15], "O49": [5.98, 2.29, 9.7], "O50": [2.37, 10.09, 9.34], "O51": [0.34, 2.8, 7.54], "O52": [8.3, 5.9, 4.29], "O53": [2.46, 3.69, 6.22], "O56": [3.5, 0.84, 4.47], "O58": [10.12, 2.6, 0.91], "O59": [5.37, 7.86, 3.32], "O60": [1.86, 1.54, -0.48], "O61": [11.79, 7.23, 1.07], "O63": [6.05, 10.8, 3.25], "O65": [1.55, 9.44, 2.49], "O68": [-0.13, 11.09, 9.72], "O69": [0.05, 0.5, 2.99], "O71": [9.69, 8.37, 3.52], "Si73": [7.03, 2.32, 10.85], "Si74": [2.71, 0.09, 5.68], "Si76": [0.09, 8.99, 2.11], "Si77": [2.66, 9.58, 1.26], "Si78": [11.61, 6.0, 0.02], "Si79": [3.93, 4.12, 6.77], "Si80": [5.65, 10.33, 1.78], "Si82": [5.69, 1.18, 1.04], "Si83": [1.02, 10.02, 10.19], "Si85": [9.34, 4.04, 0.85], "Si87": [10.8, 11.33, 1.03], "Si89": [9.74, 1.23, 0.2], "Si91": [1.6, 4.61, 11.06], "Si96": [7.61, 5.25, 2.99], "Si97": [3.0, 2.12, 0.48], "Si98": [-0.36, 3.25, 8.91], "Si100": [1.43, 2.49, 6.42], "Si102": [4.88, 4.31, 4.09], "Si104": [-0.06, 0.78, 10.56], "Si106": [3.77, 1.74, 3.17], "C109": [10.69, 8.49, 3.06]}}, {"charge": "+1", "unpaired_electrons": 1, "carriers": "on or beside the defect", "formation_energy_in_r2scan_ev": 1.86, "correction_included_in_hse06_ev": 0.49, "bonds_of_the_added_C": "O at 1.22, Si at 1.97 Å", "atoms_with_most_spin": [{"atom": "C109", "spin": 0.7}], "other_minima": [{"uncorrected_energy_over_this_in_hse06_ev": 0.18, "unpaired_electrons": 1}], "unpaired_electrons_tried_in_either_method": [1], "starts": {"HSE06": 2, "r²SCAN": 20}, "largest_force_ev_per_angstrom": 0.015, "relaxed_positions_of_atoms_that_moved_over_0.15_angstrom": {"O13": [9.87, 10.05, 6.73], "O19": [2.83, 3.65, 0.4], "O22": [11.12, 9.63, 0.84], "O23": [8.22, 1.14, -0.71], "O27": [1.18, 5.67, 0.56], "O28": [11.05, 7.78, 5.95], "O29": [10.74, 0.02, 5.11], "O41": [9.38, -0.38, 1.19], "O45": [9.93, 7.99, 8.32], "O47": [10.58, 4.63, 0.27], "O49": [5.83, 2.37, 9.74], "O57": [0.28, 8.63, 10.21], "O61": [11.4, 6.97, 1.19], "O69": [-0.37, 0.4, 3.18], "O71": [10.91, 8.56, 3.15], "Si76": [-0.05, 8.73, 2.15], "Si78": [11.55, 5.85, 0.0], "Si81": [9.81, 8.45, 6.77], "Si87": [10.3, 10.75, 1.7], "Si91": [1.63, 4.61, 11.14], "Si92": [9.27, 11.22, 5.82], "C109": [10.07, 9.44, 3.16]}}, {"charge": "0", "unpaired_electrons": 0, "carriers": "on or beside the defect", "lowest_of_the_charges_tried_at_fermi_levels": "above 2.71 eV and below 5.84 eV", "formation_energy_in_r2scan_ev": 3.74, "bonds_of_the_added_C": "O at 1.19, Si at 1.93, Si at 1.94 Å", "other_minima": [{"uncorrected_energy_over_this_in_hse06_ev": 0.75, "unpaired_electrons": 2}], "unpaired_electrons_tried_in_either_method": [0, 2], "starts": {"HSE06": 2, "r²SCAN": 27}, "largest_force_ev_per_angstrom": 0.041, "relaxed_positions_of_atoms_that_moved_over_0.15_angstrom": {"O13": [9.88, 10.04, 6.68], "O19": [2.83, 3.66, 0.4], "O22": [11.23, 9.76, 0.68], "O23": [8.25, 1.16, -0.72], "O27": [1.17, 5.67, 0.56], "O29": [10.75, 0.12, 5.16], "O41": [9.42, -0.34, 1.16], "O45": [9.98, 8.02, 8.29], "O61": [11.46, 7.06, 1.18], "O69": [-0.38, 0.41, 3.18], "O71": [9.62, 8.54, 3.59], "Si76": [-0.12, 8.86, 2.21], "Si78": [11.56, 5.93, 0.03], "Si81": [9.83, 8.44, 6.74], "Si87": [10.31, 10.69, 1.7], "Si92": [9.28, 11.23, 5.79], "C109": [10.33, 9.12, 2.83]}}, {"charge": "−1", "unpaired_electrons": 1, "carriers": "on or beside the defect", "lowest_of_the_charges_tried_at_fermi_levels": "above 5.84 eV and below 6.97 eV", "formation_energy_in_r2scan_ev": 8.62, "correction_included_in_hse06_ev": 0.33, "bonds_of_the_added_C": "O at 1.29, Si at 1.84, Si at 1.87 Å", "atoms_with_most_spin": [{"atom": "C109", "spin": 0.54}, {"atom": "O71", "spin": 0.25, "from_the_added_atom_angstrom": 1.3, "bonds": "C at 1.29, Si at 1.94 Å"}], "unpaired_electrons_tried_in_either_method": [1, 3], "starts": {"HSE06": 1, "r²SCAN": 21}, "largest_force_ev_per_angstrom": 0.01, "relaxed_positions_of_atoms_that_moved_over_0.15_angstrom": {"O1": [7.1, 2.18, 7.39], "O7": [4.88, 1.09, 2.57], "O8": [8.99, 0.39, 6.65], "O11": [4.03, 3.32, 3.4], "O13": [9.92, 10.02, 6.67], "O14": [0.02, 6.51, 8.52], "O15": [1.97, 10.49, 0.28], "O22": [11.16, 9.78, 0.73], "O28": [11.2, 7.65, 5.96], "O32": [10.62, 6.5, 10.29], "O44": [6.48, 4.38, 3.23], "O45": [9.99, 7.97, 8.22], "O61": [11.31, 7.12, 1.34], "O62": [8.06, 10.53, 4.59], "O63": [5.99, 10.87, 3.16], "O69": [-0.23, 0.66, 3.02], "O71": [10.27, 9.53, 4.36], "Si76": [-0.28, 8.96, 2.4], "Si86": [8.1, 1.64, 6.22], "Si87": [10.42, 10.82, 1.79], "Si92": [9.43, 10.94, 5.4], "C109": [10.51, 9.52, 3.09]}}, {"charge": "−2", "unpaired_electrons": 0, "carriers": "on or beside the defect", "lowest_of_the_charges_tried_at_fermi_levels": "above 6.97 eV", "formation_energy_in_r2scan_ev": 14.7, "correction_included_in_hse06_ev": 1.44, "bonds_of_the_added_C": "O at 1.43, Si at 1.80, Si at 1.81 Å", "unpaired_electrons_tried_in_either_method": [0, 2], "starts": {"HSE06": 2, "r²SCAN": 25}, "largest_force_ev_per_angstrom": 0.048, "relaxed_positions_of_atoms_that_moved_over_0.15_angstrom": {"O5": [3.79, 9.91, 2.06], "O7": [4.87, 1.15, 2.59], "O8": [8.96, 0.45, 6.68], "O10": [11.27, 1.51, 8.85], "O11": [3.95, 3.34, 3.46], "O13": [9.85, 10.07, 6.76], "O15": [1.91, 10.45, 0.27], "O21": [8.16, 3.66, -0.39], "O22": [11.08, 9.78, 0.81], "O28": [11.38, 7.61, 5.72], "O29": [10.78, 0.32, 5.07], "O34": [10.21, 0.06, 10.77], "O39": [8.79, 4.32, 2.08], "O41": [9.44, -0.24, 1.44], "O44": [6.42, 4.32, 3.18], "O45": [10.08, 7.92, 7.84], "O49": [5.87, 2.05, 9.72], "O52": [8.37, 5.75, 4.2], "O57": [0.34, 8.65, 9.93], "O62": [8.11, 10.65, 4.55], "O63": [5.95, 10.87, 3.17], "O64": [8.65, 7.84, 5.76], "O69": [-0.28, 0.64, 3.1], "O71": [10.29, 9.54, 4.61], "O72": [1.52, 6.32, 6.22], "Si75": [11.15, 7.29, 8.81], "Si76": [-0.38, 8.95, 2.49], "Si77": [2.41, 9.37, 1.38], "Si81": [10.08, 8.53, 6.2], "Si85": [9.38, 3.81, 0.67], "Si87": [10.37, 10.73, 1.96], "Si92": [9.44, 11.0, 5.48], "Si96": [7.73, 5.24, 2.83], "C109": [10.47, 9.43, 3.2]}}], "notes_on_the_results": {"warnings": ["HSE06 often shares a hole between two O in silica, as at five of our six sites of Al there, where spin resonance finds it on one."]}}